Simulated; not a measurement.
{"formula": "CaScPd2Ga2", "space_group": "P-3m1", "property": "electric field gradients and quadrupole couplings", "method": {"name": "r²SCAN", "program": "our DFT code", "known_error": "In our tests on 74 crystals, 83 quadrupole couplings of various elements lay typically 10% from the measured ones, and within 25% four times in five, though small ones can be far off."}, "notes": ["The gradients are for atoms at rest. Vzz is the tensor's principal value of largest size. A coupling is the size of eQVzz/h, for the isotope's tabulated quadrupole moment Q (Stone, IAEA, INDC(NDS)-0833, 2021).", "The gradient at Pd is what is left of large parts that cancel. In our repeats of gradients over 0.3 × 10²¹ V/m² that passed our other checks, our DFT code's and VASP's sizes differed by over a quarter at 3 of 36 sites of Pd and 12 of 55 of Pt."], "caution": "Some of these results are doubtful; see the notes after them.", "structure": {"cell": {"a": 4.397, "c": 6.985}, "sites": [["Ca", "1a", 0, 0, 0], ["Sc", "1b", 0, 0, 0.5], ["Pd", "2d", "1/3", "2/3", 0.301], ["Ga", "2d", "1/3", "2/3", 0.7077]], "relaxed_in": "r²SCAN", "starting_structure": "a calculated one from the Alexandria database"}, "values": {"sites": {"Ca": {"Vzz_1e21_V_per_m2": -1.99, "asymmetry": 0.0, "isotope": "43Ca", "quadrupole_coupling_size_MHz": 1.97, "highest_NQR_line_MHz": 0.422}, "Sc": {"Vzz_1e21_V_per_m2": 0.36, "asymmetry": 0.0, "isotope": "45Sc", "quadrupole_coupling_size_MHz": 1.93, "highest_NQR_line_MHz": 0.414}, "Pd": {"Vzz_1e21_V_per_m2": 9.14, "asymmetry": 0.0, "isotope": "105Pd", "quadrupole_coupling_size_MHz": 146, "highest_NQR_line_MHz": 43.8}, "Ga": {"Vzz_1e21_V_per_m2": 12.3, "asymmetry": 0.0, "Vzz_axis": "along c (towards a neighbouring Pd)", "isotope": "69Ga", "quadrupole_coupling_size_MHz": 50.7, "highest_NQR_line_MHz": 25.3}}}, "ground_state": {"method": "r²SCAN", "program": "our DFT code", "energy_above_hull_meV_per_atom": 14, "magnetic_order": "none"}, "notes_on_the_results": {"notes": ["By Löwdin's projections, Ga's p orbital along the axis of Vzz holds 0.70 electrons, and the two across it 0.92 each on average. These counts move charge from anions to cations, so they compare only between sites with like neighbours, and to about 0.03 electron. In our tests such counts followed large changes of a gradient, but not always those of about 10%.", "At Ca, Sc and Pd, a coarser mesh of k-points may change the gradient by up to a quarter, or by 0.04 × 10²¹ V/m² where it is small."]}, "run_times": {"this_property": ["Our DFT code, r²SCAN single point with electric field gradients (6 atoms, 3,600 k-points): 15 s on 16 vCPUs (AMD EPYC).", "Our DFT code, r²SCAN single point with electric field gradients (6 atoms, 1,944 k-points): 21 s on 4 vCPUs (AMD EPYC).", "Our DFT code, r²SCAN single point (6 atoms, 847 k-points): 19 s on 4 vCPUs (AMD EPYC).", "Together these used 6.7 vCPU-minutes."]}}